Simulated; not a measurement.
{"formula": "Sr2Mo2N5", "space_group": "Pmm2", "property": "electric field gradients and quadrupole couplings", "method": {"name": "r²SCAN", "program": "dft", "known_error": "In our tests on 74 crystals, 83 quadrupole couplings of various elements lay typically 10% from the measured ones, and within 25% four times in five, though small ones can be far off."}, "notes": ["The gradients are for atoms at rest. Vzz is the tensor's principal value of largest size. A coupling is the size of eQVzz/h, for the isotope's tabulated quadrupole moment Q (Stone, IAEA, INDC(NDS)-0833, 2021). A site's number counts its element's sites in the structure's order."], "caution": "Some of these results are doubtful; see the notes after them.", "structure": {"cell": {"a": 3.521, "b": 7.743, "c": 5.081}, "sites": [["Sr", "1a", 0, 0, 0], ["Sr", "1b", 0, 0.5, 0.0665], ["Mo", "2h", 0.5, 0.2364, 0.5294], ["N", "1c", 0.5, 0, 0.6269], ["N", "2g", 0, 0.3038, 0.6509], ["N", "2h", 0.5, 0.2509, 0.1814]], "relaxed_in": "r²SCAN", "starting_structure": "a guess, made by putting other elements into another crystal's structure, and relaxing or resizing it with learned potentials"}, "values": {"sites": {"Sr1": {"Vzz_1e21_V_per_m2": 2.21, "asymmetry": 0.93, "isotope": "87Sr", "quadrupole_coupling_size_MHz": 16.3, "highest_NQR_line_MHz": 2.51}, "Sr2": {"Vzz_1e21_V_per_m2": -7.03, "asymmetry": 0.69, "isotope": "87Sr", "quadrupole_coupling_size_MHz": 51.8, "highest_NQR_line_MHz": 8.29}, "Mo": {"Vzz_1e21_V_per_m2": -12.9, "asymmetry": 0.72, "isotope": "95Mo", "quadrupole_coupling_size_MHz": 6.84, "highest_NQR_line_MHz": 1.89}, "N1": {"Vzz_1e21_V_per_m2": -0.41, "asymmetry": 0.64, "Vzz_axis": "along b", "isotope": "14N", "quadrupole_coupling_size_MHz": 0.201, "highest_NQR_line_MHz": 0.182}, "N2": {"Vzz_1e21_V_per_m2": -2.06, "asymmetry": 1.0, "isotope": "14N", "quadrupole_coupling_size_MHz": 1.02, "highest_NQR_line_MHz": 1.02}, "N3": {"Vzz_1e21_V_per_m2": 2.33, "asymmetry": 1.0, "isotope": "14N", "quadrupole_coupling_size_MHz": 1.15, "highest_NQR_line_MHz": 1.15}}}, "ground_state": {"method": "r²SCAN", "program": "dft", "energy_above_hull_meV_per_atom": 0, "magnetic_order": "none"}, "notes_on_the_results": {"notes": ["By Löwdin's projections, N1's p orbital along the axis of Vzz holds 1.33 electrons, and the two across it 1.39 each on average; N2's p orbital along the axis of Vzz holds 1.45 electrons, and the two across it 1.34 each on average; N3's p orbital along the axis of Vzz holds 1.31 electrons, and the two across it 1.35 each on average. These counts move charge from anions to cations, so they compare only between sites with like neighbours, and to about 0.03 electron. In our tests an imbalance of under 0.2 electron followed the gradient poorly.", "At Sr1, Sr2 and Mo, a coarser mesh of k-points may change the gradient by up to a quarter, or by 0.04 × 10²¹ V/m² where it is small.", "Where the asymmetry is near 1, Vzz's sign and axis say little."]}, "run_times": {"this_property": ["r²SCAN single point with electric field gradients, 2 runs (9 atoms): 17 s (1,296 k-points) and 33 s (2,856 k-points) on 16 vCPUs (AMD EPYC).", "r²SCAN single point (9 atoms, 660 k-points): 34 s on 4 vCPUs (AMD EPYC).", "Together these used 16 vCPU-minutes."]}}